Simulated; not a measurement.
{"formula": "HfS2", "space_group": "P-3m1", "property": "point defect", "of": {"defect": "Dy on Hf's site"}, "method": {"name": "r²SCAN+rVV10 supercell at one k-point, searched from several starting structures in PBEsol, corrected for its size, and set against HSE06's band edges, with the 4f electrons of Dy held in the core, as many as Dy³⁺ has", "program": "VASP 6.6.1, with our DFT code for the band edges and the permittivity, and pydefect 0.10.1 for the correction", "known_error": "This sort of defect wasn't checked systematically, but donors' levels deeper than 0.1 eV were 0.4 eV from measured ones on average, and anion vacancies' 0.6 eV; any level at which the 4f shell of Dy gains or loses an electron is missing, and so is any charge that needs one; formation energies were 0.5 eV off for Schottky and Frenkel pairs, nearly all in halides, and a like calculation of neutral oxygen vacancies was 0.8 eV off."}, "notes": ["Charges from +1 to −1 were calculated, in a supercell of 54 atoms whose images lie 10.9 Å apart. There, at one mean-value k-point, away from Γ, VASP relaxed seven defect structures with PBEsol, and then, with r²SCAN+rVV10, the best at each charge that the defect held. A relaxation stops, often at its first step in the second functional, once it is predicted to gain under 4 meV more in the first or 8 meV in the second, and that gain is counted. One that runs out of steps may have up to 50 meV left. The size correction (after Kumagai and Oba) uses a static permittivity of 5 to 36 by axis.", "The 4f electrons of Dy are held in the core, so any band edge, level or trapping that they would bring is left out.", "Only the nearest neighbours are listed, so longer bonds may be left out.", "The remaining notes are on the crystal's structure and ground state.", "A crystal with this formula and space group has been made, but this one began from another, predicted structure, and needn't have the same arrangement of atoms.", "The gap in r²SCAN+rVV10 is typically 20 to 30% too narrow, by our tests."], "caution": "Some of these results are doubtful; see the notes after them.", "structure": {"cell": {"a": 3.63, "c": 5.88}, "sites": [["Hf", "1a", 0, 0, 0], ["S", "2d", "1/3", "2/3", 0.2446]], "relaxed_in": "r²SCAN+rVV10", "starting_structure": "a guess, made by putting other elements into another crystal's structure, and relaxing or resizing it with learned potentials"}, "values": {"host_band_gap_eV": 1.86, "stable_charges": [0, -1], "transition_levels": [{"charges": "0/-1", "above_valence_band_eV": 0.03, "below_conduction_band_eV": 1.83, "kind": "shallow acceptor"}], "formation_energy_with_fermi_level_at_valence_band_top_eV": {"0": 1.81, "-1": 1.84}, "formation_energy_with_fermi_level_in_mid_gap_eV": 0.91, "growth_for_these_energies": {"favours_the_defect": "most", "chemical_potentials_from_elements_at_0_K_eV": {"Dy": -5.93, "Hf": -5.11}, "in_equilibrium_with": ["solid HfS₃ from the Materials Project", "solid Dy₂HfS₅ from the Materials Project"]}}, "ground_state": {"method": "r²SCAN+rVV10", "program": "our DFT code", "energy_above_hull_meV_per_atom": 0, "magnetic_order": "none"}, "notes_on_the_results": {"notes": ["Aligned by the mean electrostatic potential, HSE06's valence-band top lies 0.30 eV below r²SCAN+rVV10's, and its conduction-band bottom 0.20 eV above r²SCAN+rVV10's, whose gap is 1.35 eV with the supercell's settings. These values leave out spin–orbit coupling, which hardly changes the ground state's gap. Unless it is said below, a deep level stays put while those edges move, so its depth changes by that edge's shift.", "The level (0/−1) is shallow: no deeper state of its hole was found by a search that began in PBEsol, and a hydrogen-like model with a calculated band mass of 0.79 free-electron masses binds it by roughly 0.03 eV.", "At a charge of −1, it has 6 S at 2.67 Å, where Hf had 6 S at 2.54 Å.", "With the Fermi level at the valence-band top, the formation energy is 2.92 eV at a charge of +1. By these runs that charge is never stable, and in a larger cell the defect may not keep it.", "With the Fermi level less than 0.02 eV below the conduction-band bottom its energy is below zero, so it would form until it had pushed the Fermi level back.", "The remaining notes are on the crystal's structure and ground state.", "The crystal's relaxation began in space group P-3m1 with 9 atoms in the primitive cell, and ended within 0.03 Å of a smaller cell in that group.", "Only estimates put some other structures of this formula higher, so one may still be lower. They rest on stored DFT results in our DFT code's r²SCAN, shifted by a fit to the scale of our DFT code's r²SCAN+rVV10. Only the shift depends on structures that a learned potential relaxed."]}, "run_times": {"this_property": ["Our DFT code, r²SCAN single point, 2 runs (3 atoms): 4 s (196 k-points) and 5 s (700 k-points) on 4 vCPUs (AMD EPYC).", "Our DFT code, r²SCAN single point with band energies, 3 runs (3 atoms): from 6 s (196 k-points, bands at 119 k-points) to 6 s (320 k-points, bands at 4 k-points) on 4 vCPUs (AMD EPYC), summing to 18 s.", "Our DFT code, HSE06 single point with band energies (3 atoms, 288 k-points, bands at 4 k-points): 49 s on 16 vCPUs (Intel Xeon).", "Our DFT code, r²SCAN DFPT Γ-point phonons, permittivity and Born charges with their ground state (3 atoms, 288 k-points, further k-points of its own for the field's response): 27 s on 4 vCPUs (AMD EPYC).", "pydefect, finite-size charge corrections, 8 runs: 2 to 4 s each on 4 vCPUs, summing to 23 s.", "Its runs, timed or not, include those on the perfect crystal, and any on an element, but not those behind its hull of competing phases."]}}